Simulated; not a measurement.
{"formula": "TiSe2", "space_group": "P-3m1", "property": "relaxed structure and formation energy", "method": {"name": "r²SCAN+rVV10", "program": "dft", "known_error": "On layered crystals in our tests, it missed measured formation enthalpies by 0.08 eV per atom and volumes by 1.9% on average. Its competing phases and elements may have used one too. Put on one zero, their energies agreed within 0.13 meV per atom in nine of ten, but about one magnetic run in fifty ended in another state."}, "notes": ["A learned potential took the relaxation's first steps, and DFT finished it. No distortion of lower symmetry was looked for, except any that an order of spins or orbitals brings, so the crystal may be unstable against one.", "The hull is built from a list of measured and predicted phases of these elements, in the same method. Most of those were relaxed by a learned potential and then loosely by DFT, which in a few left the potential's cell as it was.", "In our tests the cohesive energies of 22 transition metals missed by 0.4 eV per atom on average, and a compound carries its elements' errors in proportion.", "The states at the Fermi level are averaged over about 0.1 eV.", "The formation energy is relative to ω-Ti (lower in r²SCAN+rVV10 than its usual form) and trigonal Se."], "values": {"formation_energy_eV_per_atom": -1.304, "energy_above_hull_meV_per_atom": 0, "cohesive_energy_eV_per_atom": 4.74, "band_gap_eV": 0.0, "states_at_fermi_level_per_eV_per_atom": 0.18, "unenhanced_sommerfeld_coefficient_mJ_per_K2_per_mol_of_atoms": 0.42, "density_g_per_cm3": 5.17, "volume_Å3_per_atom": 22.05, "magnetic_order": "none", "dimensions_of_bonding": 2, "is_polar": false, "nearest_neighbours_Å": {"Ti–Se": 2.55}, "neighbours": {"Ti": "6 Se at 2.55 Å [TiSe₆ octahedron]", "Se": "3 Ti at 2.55 Å"}, "shortest_distances_of_other_pairs_Å": {"Ti–Ti": 3.54}, "lowest_mixture_of_other_formulas": [{"formula": "Ti13Se24", "space_group": "P-1", "share_of_atoms": 0.822, "formation_energy_eV_per_atom": -1.328, "structure_is_by_analogy": true}, {"formula": "TiSe3", "space_group": "P2_1/m", "share_of_atoms": 0.178, "formation_energy_eV_per_atom": -0.967, "structure_is_by_analogy": true}], "energy_above_that_mixture_meV_per_atom": -41}, "measured": ["Measured at an unlisted temperature: a = 3.548 Å and c = 5.998 Å (Angewandte Chemie (German Edition) 60, 68, 1948; COD 1537860). The relaxed volume is 1.1% larger. In the measured cell, the relaxed fractional coordinates put every atom within 0.01 Å of its measured place.", "The measured band gap is 0.074 eV, an indirect gap, above the charge-density-wave transition, at 300 K, by angle-resolved photoemission, on a single crystal, taken here to be of the form with space group P-3m1 (Watson et al., arXiv:1808.07141, 2018).", "The measured pressure of the first change of structure is about 15 GPa, to a cotunnite-type Pnma structure, at room temperature, by x-ray diffraction (Xia et al., arXiv:2202.06244, 2022).", "The measured elastic constants are C₁₁ = 120 GPa, C₁₂ = 42 GPa, C₃₃ = 39 GPa and C₄₄ = 14.3 GPa (quoted by Mora-Fonz et al., Journal of Materials Chemistry A, 2020).", "A measured gap includes the effects of vibrations and of spin–orbit coupling, which usually narrow it, and an optical one is lower again by the exciton's binding. Where the gap is indirect, a value that isn't said to be direct or indirect may be the lowest direct gap.", "Measured: band gap 0.07 eV.", "Measured: cohesive energy 4.49 eV per atom (heats of formation).", "Measured: density 5.26 g/cm³ (hexagonal).", "Measured: volume 21.60 Å³/atom (diffraction).", "Measured: volume 21.80 Å³/atom (diffraction)."], "structure": {"cell": {"a": 3.543, "c": 6.083}, "sites": [["Ti", "1a", 0, 0, 0], ["Se", "2d", "1/3", "2/3", 0.2501]], "relaxed_in": "r²SCAN+rVV10", "before_relaxation": {"source": "a measured one from the Crystallography Open Database", "space_group": "P-3m1", "cell": {"a": 3.548, "c": 5.998}, "sites": [["Ti", "1a", 0, 0, 0], ["Se", "2d", "1/3", "2/3", 0.25]]}}, "notes_on_the_results": {"notes": ["Through its 6 Se, Ti shares edges with 6 Ti.", "The strongest bonds, judged by their lengths, form layers, and the shortest contact between those is Se–Se at 3.66 Å.", "Only estimates put some other structures of this formula higher, so one may still be lower. They rest on stored DFT results in the DFT code's r²SCAN, shifted by a fit to the scale of the DFT code's r²SCAN+rVV10. Only the shift depends on structures that a learned potential relaxed. The nearest is in space group C2/m, and is estimated to lie about 40 meV per atom higher.", "The relaxed crystal is itself among the listed phases, one from the Materials Project, and the Materials Project or the COD lists a sample in its space group.", "No lower state came from starting with parallel spins.", "It has no gap, as the valence and conduction bands overlap, by at least 0.38 eV."]}, "run_times": {"relaxation_and_ground_state": ["r²SCAN+rVV10 single point, 4 runs (3 atoms): from 4 s (576 k-points, light settings) to 7 s (196 k-points, spin-polarised) on 4 vCPUs, summing to 23 s.", "r²SCAN+rVV10 relaxation (3 atoms, 648 k-points, 6 steps): 13 s on 4 vCPUs (AMD EPYC).", "r²SCAN+rVV10 relaxation (3 atoms, 3,600 k-points, 6 steps): 9 s on 16 vCPUs (AMD EPYC).", "r²SCAN+rVV10 single point with band energies, 2 runs (3 atoms, 847 k-points): 4 s (bands at 26 k-points) and 11 s (bands at 348 k-points) on 4 vCPUs.", "r²SCAN+rVV10 single point with band energies (3 atoms, 847 k-points, bands at 1,356 k-points): 8 s on 16 vCPUs (Intel Xeon).", "Together these used 7.9 vCPU-minutes."]}}